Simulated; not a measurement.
{"fragment": "Ir(cyclo[CH2CH2CHCHCH2CHCHCH])Cp", "formula": "IrC13H16", "abbreviations": {"Cp": "cyclopentadienyl, C5H5"}, "face": "Ir(100)", "about": "Part of a network of reactions for the thermal atomic layer deposition of Ir on itself. The slab was cut from the crystal at rev-vdW-DF2's lattice (a = 3.859 Å), and is 7.7 Å thick, with its lowest 60% of atoms held. In rev-vdW-DF2 its surface energy is 22% above that of the lowest face that was tried, (111). In rev-vdW-DF2's tests of this slab with Cl, CO and an adatom, a finer k-mesh than the energies' moved an energy of adsorption by up to 0.009 eV (0.5%), a wider cell (where the site was the same) by 0.02 eV (0.9%), and more held layers by 0.06 eV (3.3%), where the percentages are of those energies' mean size. This face is as it was cut. A real clean Ir(100) takes on a denser, nearly hexagonal top layer, which many adsorbates undo, and which wasn't calculated.", "method": "Plane-wave PAW DFT. rev-vdW-DF2 made the structures and vibrations, from starts that learned potentials proposed, and r²SCAN+rVV10, optB88-vdW and RPBE are single points on those structures. optB88-vdW is close kin to rev-vdW-DF2, so their agreement shows little, and RPBE has no dispersion, so it binds large fragments too weakly. A star marks what is adsorbed. Each fragment is alone in its cell on a clean face, where a film that grows is crowded and rough. Energies are electronic, with no zero-point energy unless they say so. The slab is Ir125, with its lowest 75 atoms held, in a cell of 1.86 nm² by 27.5 Å, with a dipole correction. Its k-mesh is 2×2 shifted for structures and 3×3 shifted for energies, which are extrapolated from a Gaussian smearing of 0.2 eV. Each energy had a search for lower electronic states. rev-vdW-DF2's also tested for a magnet, and the other methods have spin only where it found one. Free molecules and solids were relaxed in rev-vdW-DF2 too, in cells and meshes of their own, and each method has one cutoff for them and the slab. Atoms count as bonded within 1.22 times the sum of their covalent radii plus 0.1 Å, and hollows of different stacking aren't told apart. Wavenumbers are with the slab held still, so by the reduced mass the stretch of a bond to one of its atoms is too low, by up to about half where that atom is much the lighter.", "search": "The learned potential PET-MAD relaxed 112 starts, which were made by docking it at random sites. It then tried 96 changes to the lowest. Another learned potential relaxed 144 more starts. DFT relaxed 4 of the proposed structures. Its state came from none of those searches' starts, but from a second search or a saddle's descent.", "known_errors": ["Against 9 binding energies of H, O and small molecules on Ru, Rh and Ir, derived from measurements, the mean absolute error was 0.33 eV (29% of the mean size) in rev-vdW-DF2, 0.49 (43%) in r²SCAN+rVV10, 0.33 (29%) in optB88-vdW and 0.29 (25%) in RPBE. In rev-vdW-DF2, all of them were too strong. RPBE's error is mostly that of NH₃ and two alkanes, which it binds too weakly or not at all. In rev-vdW-DF2, 7 differences between them of over 0.2 eV (0.61 on average) were 25% off, and 100% had the right sign. So rev-vdW-DF2 missed our pass mark (0.2 eV and 25%, with differences under 50% off and 85% right in sign). Trends between faces are barely tested. No measured case had a halogen, a precursor or a large ligand, or was on Mo or a compound.", "In all 26 whole reactions that were checked against tabulated enthalpies (of metal halides, carbonyls and RuO₄), all four methods put the way from the gaseous precursor to the film too far uphill, by a mean 1.6 to 1.9 eV a molecule (47% to 57% of the mean size). Their spread doesn't show this error, and how it's shared among the steps is unknown.", "A random 75 early fragments were searched again, about three times as hard and from another seed. In rev-vdW-DF2 that found a state over 0.1 eV lower (3% of a mean formation energy) in 6 of them, by at most 0.8 eV. The larger ones among them had had about 50 to 65 starts on PET-MAD, where later ones have 112."], "first_starts_that_became_something_else_on_PET-MAD": {"Ir(cyclo[CH2CH2CHCHCH2CHCHCH])(cyclo[CCHCHCHCH])* + H*": 27, "Ir(cyclo[CCHCH2CH2CHCHCH2CH])(Cp)* + H*": 3, "Ir(cyclo[CH2CH2CHCHCHCHCHCH])(Cp)* + H*": 2, "IrH([C]1[CH2][CH][CH]2[CH2][CH2][CH][CH]12)(Cp)*": 1, "others": 12}, "formation_energy_eV": {"reaction": "Ir(solid) + 13 CH4(g) → Ir(cyclo[CH2CH2CHCHCH2CHCHCH])(Cp)* + 18 H2(g)", "rev-vdW-DF2": 9.88, "r²SCAN+rVV10": 10.81, "optB88-vdW": 10.07, "RPBE": 14.97, "range": "5.09 eV, 45% of their mean size (0.93 eV without RPBE)", "signs": "agree"}, "in_rev-vdW-DF2": {"bonded": "Ir to 4 Ir; C to 1 Ir (×8)", "bonds_to_the_slab_Å": {"Ir1–Ir(s)": [2.51, 2.52, 2.69, 2.72], "C2–Ir(s)": [2.48], "C4–Ir(s)": [2.15], "C9–Ir(s)": [2.21], "C11–Ir(s)": [2.16], "C21–Ir(s)": [2.12], "C23–Ir(s)": [2.22], "C27–Ir(s)": [2.22], "C29–Ir(s)": [2.12]}, "own_bonds_Å": {"C2–C4": 1.44, "C4–C6": 1.52, "C6–C9": 1.52, "C9–C11": 1.44, "C11–C13": 1.51, "C13–C16": 1.53, "Ir1–C19": 2.1, "C2–C19": 1.48, "C16–C19": 1.53, "C21–C23": 1.5, "Ir1–C25": 2.05, "C23–C25": 1.5, "C25–C27": 1.5, "C21–C29": 1.5, "C27–C29": 1.5}, "bader_charge_e": -0.3, "bader_charges_e": {"Ir1": 0.17, "C2": -0.09, "C4": -0.09, "C6": 0.06, "C9": -0.15, "C11": -0.1, "C13": 0.05, "C16": 0.05, "C19": -0.12, "C21": -0.1, "C23": -0.09, "C25": -0.12, "C27": -0.09, "C29": -0.1}, "work_function_eV": {"clean": 5.81, "with_it": 4.47}, "d_band_centre_of_the_bonded_atoms_when_clean_eV": -2.03, "largest_move_of_a_slab_atom_Å": 0.2, "wavenumbers_cm-1": "79 91 119 125 132 149 156 197 212 220 237 263 287 306 333 365 378 391 394 428 473 497 526 569 614 626 665 712 730 744 752 786 811 824 834 851 857 861 890 892 898 915 935 942 945 953 984 985 995 1014 1023 1052 1112 1162 1164 1168 1184 1196 1209 1214 1238 1243 1269 1282 1285 1296 1318 1340 1363 1366 1386 1401 1401 1434 2548 2765 2769 2829 2878 2879 2902 2909 2925 2949 2981 2984 2993 3021 3041 3043", "poses_and_their_eV_above_it_on_the_structures_mesh": [["Ir to 4 Ir; C to 1 Ir (×8)", 0.0], ["Ir to 4 Ir; C to 1 Ir (×6)", 0.2], ["Ir to 4 Ir; C to 1 Ir (×6)", 0.45], ["Ir to 4 Ir; C to 1 Ir (×6)", 0.55]], "structure_Å": "Ir1 0.00 0.00 1.76; C2 1.36 2.70 2.31; H3 2.38 2.32 2.31; C4 1.29 4.13 2.23; H5 2.26 4.59 2.45; C6 0.15 5.02 2.70; H7 0.51 6.06 2.54; H8 0.01 4.92 3.79; C9 -1.20 4.93 2.01; H10 -1.72 5.94 2.00; C11 -2.15 3.85 2.16; H12 -3.20 4.20 2.10; C13 -2.08 2.68 3.12; H14 -2.76 2.93 3.95; H15 -2.55 1.82 2.60; C16 -0.76 2.22 3.76; H17 -1.04 1.38 4.42; H18 -0.39 3.01 4.43; C19 0.40 1.73 2.89; H20 1.05 1.08 3.53; C21 -0.78 -4.04 2.01; H22 -1.28 -4.81 2.62; C23 -1.22 -2.62 2.19; H24 -2.18 -2.46 2.68; C25 -0.03 -1.84 2.65; H26 -0.04 -1.51 3.72; C27 1.17 -2.62 2.19; H28 2.13 -2.46 2.69; C29 0.73 -4.04 2.01; H30 1.23 -4.81 2.62; Ir(s) -1.42 -1.69 0.18; Ir(s) -1.45 1.09 0.02; Ir(s) 1.39 -1.69 0.19; Ir(s) 1.46 1.09 0.02; Ir(s) 1.38 3.83 0.10; Ir(s) -1.38 3.75 0.15; Ir(s) -1.37 -4.38 0.00; Ir(s) 1.34 -4.39 0.01"}, "notes_on_the_results": {"doubts": ["It has a ring that lies on the slab, and holds its Ir by only one carbon, so it's well on the way to splitting."]}, "run_times": ["a search for a fragment's poses with the learned potential PET-MAD (155 atoms): 1,797 s on 16 vCPUs (AMD EPYC).", "relaxations with a learned potential, and not DFT (155 atoms): 30 s on one shared H100.", "rev-vdW-DF2 relaxation of a slab, 5 runs (125 to 155 atoms): 186 to 1,354 s each on 16 vCPUs (AMD EPYC, Intel Xeon).", "a run of the DFT code that needed more memory, 2 runs (125 to 155 atoms): 325 to 365 s each on 16 vCPUs (AMD EPYC, Intel Xeon).", "rev-vdW-DF2 single point on a slab, with a search for lower electronic states, 2 runs (125 to 155 atoms): 1,277 to 1,316 s each on 32 vCPUs (Intel Xeon).", "r²SCAN+rVV10 single point on a slab, with a search for lower electronic states, 2 runs (125 to 155 atoms): 524 to 1,202 s each on 16 vCPUs (AMD EPYC, Intel Xeon).", "optB88-vdW single point on a slab, with a search for lower electronic states, 2 runs (125 to 155 atoms): 178 to 468 s each on 16 vCPUs (AMD EPYC, Intel Xeon).", "RPBE single point on a slab, with a search for lower electronic states, 2 runs (125 to 155 atoms): 165 to 173 s each on 16 vCPUs (AMD EPYC).", "rev-vdW-DF2 single point on a slab, with a search for lower electronic states (125 atoms): 92 s on 16 vCPUs (AMD EPYC).", "rev-vdW-DF2 force constants of an adsorbate by finite differences in the DFT code, 5 runs (155 atoms): 1,614 to 1,907 s each on 16 vCPUs (AMD EPYC)."]}